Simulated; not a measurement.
{"formula": "CdGaPS", "space_group": "R3m", "property": "point defect", "of": {"defect": "Cd vacancy"}, "method": {"name": "DD-RSH-CAM supercell at one k-point, with the atoms held where r²SCAN left them after a search in PBEsol, and corrected for its size", "program": "VASP 6.6.1, with our DFT code for the band gap and the permittivities, and pydefect 0.10.1 for the correction"}, "notes": ["Charges from +4 to −2 were calculated, in a supercell of 48 atoms whose images lie 10.6 Å apart. There, at one mean-value k-point, away from Γ, VASP relaxed 29 defect structures with PBEsol, and then, with r²SCAN, the best at each charge that the defect held. A relaxation stops, often at its first step in the second functional, once it is predicted to gain under 4 meV more in the first or 8 meV in the second, and that gain is counted. One that runs out of steps may have up to 50 meV left. The size correction (after Kumagai and Oba) uses a static permittivity of 10.5 to 10.6 by axis.", "At a charge of 0 or above, the vacancy's holes can bond the anions around it in many ways. So further starting structures brought those anions together, or moved one towards the empty site. The most promising new structures, if any, were also relaxed in r²SCAN, and count where it finds them clearly lower. A still lower one isn't ruled out.", "Only the nearest neighbours are listed, so longer bonds may be left out.", "The remaining notes are on the crystal's structure and ground state.", "The gap in r²SCAN is typically 20 to 30% too narrow, by our tests."], "caution": "Some of these results are doubtful; see the notes after them.", "values": {"host_band_gap_eV": 2.37, "stable_charges": [2, 1, 0, -1, -2], "further_charges_may_be_stable": true, "transition_levels": [{"charges": "+2/+1", "above_valence_band_eV": null, "below_conduction_band_eV": null}, {"charges": "+1/0", "above_valence_band_eV": null, "below_conduction_band_eV": null}, {"charges": "0/-1", "above_valence_band_eV": 0.54, "below_conduction_band_eV": 1.83}, {"charges": "-1/-2", "above_valence_band_eV": 1.22, "below_conduction_band_eV": 1.15}]}, "structure": {"cell": {"a": 3.949, "c": 19.997}, "sites": [["Cd", "3a", 0, 0, 0], ["Ga", "3a", 0, 0, 0.4949], ["P", "3a", 0, 0, 0.1261], ["S", "3a", 0, 0, 0.6112]], "relaxed_in": "r²SCAN", "starting_structure": "a calculated one, made by putting other elements into a structure from the Materials Project or the Crystallography Open Database and relaxing it with the learned potential PET-OMat"}, "ground_state": {"method": "r²SCAN", "program": "our DFT code", "energy_above_hull_meV_per_atom": 39, "magnetic_order": "none"}, "notes_on_the_results": {"notes": ["VASP then ran DD-RSH-CAM on eight of the defect's structures and on the perfect cell, with the atoms held. Those are the states that were stable in r²SCAN or might become so, and the hybrid hasn't tested any other charge. The valence-band top is the perfect cell's highest level, moved by r²SCAN's step from its k-point to the true top, and the gap of 2.4 eV is DD-RSH-CAM's by our DFT code. DD-RSH-CAM's share of exact exchange falls from 100% at short range to 13% at long range, which is the inverse of the crystal's electronic permittivity, and is half way between at 0.4 Å.", "A hybrid can put a charge's structures and spins in another order than r²SCAN does, and tends to favour bonds between anions. So any other one that r²SCAN had relaxed was to be repeated too, if by r²SCAN's differences of energy it would come within 0.2 eV of being stable in DD-RSH-CAM, or within 0.8 eV where it has more such bonds than r²SCAN's choice. That added one run, at a charge of +2, but that changes none of the stable states.", "As the Fermi level rises through the gap, the defect's charge goes from +2 to +1, then 0, then −1, then −2. (0/−1) lies 0.54 eV above the valence-band top and 1.83 eV below the conduction-band bottom. (−1/−2) lies 1.22 eV above the valence-band top and 1.15 eV below the conduction-band bottom.", "At a charge of −2, its nearest P (at first 2.52 Å away) moves about 0.15 Å inwards, and its 3 nearest S (at first 2.54 Å away) move about 0.2 Å inwards. At a charge of −1, with one unpaired electron and 73% of the atoms' spin on one P, its nearest P (at first 2.52 Å away) moves about 0.2 Å outwards, and its 3 nearest S (at first 2.54 Å away) move about 0.25 Å inwards. At a charge of 0, one S atom nearby moves 1.9 Å towards the site, and then has 1 P at 2.17 Å. At a charge of +1, with one unpaired electron and 50% of the atoms' spin on one S, one S atom nearby moves 2.0 Å towards the site, and then has 1 P at 2.12 Å. At a charge of +2, one S atom nearby moves 2.4 Å, into the empty site, and then has 1 S at 2.14 Å and 1 P at 2.18 Å.", "With self-interaction taken out, the study in r²SCAN traps a hole 1.15 eV from the valence-band top, at a charge of −1. Methods can differ by half an eV or more on such a carrier, even on one structure.", "The study in r²SCAN has these doubts, which the hybrid hasn't tested. With the Fermi level at the valence-band top, Ga on Cd's site and a distant vacancy of Ga together may cost less, so there this vacancy may turn into such a pair.", "The charges +1 and 0 are stable by 0.08 eV at most, which is within this method's error, so they may not all be stable.", "Separate calculations, on this crystal or similar ones, suggest that, at a charge of +4, +3 or +2, the vacancy may have a lower structure than this search found. So the values that this is estimated to change most aren't given, and others may be off by some tenths of an eV. The other values and notes are for the structures that were found, which may persist behind a barrier that wasn't calculated."], "on_the_method": {"known_error": "This sort of defect wasn't checked systematically, but donors' levels deeper than 0.1 eV were 0.4 eV from measured ones on average, and anion vacancies' 0.2 eV."}}, "run_times": {"this_property": ["Our DFT code, r²SCAN DFPT permittivity and Born charges with their ground state (4 atoms, 196 k-points, 784-point k-mesh for the density and further k-points of its own for the field's response): 74 s on 4 vCPUs (AMD EPYC).", "Our DFT code, RPA@r²SCAN dielectric matrix at one q-point with its ground state (4 atoms, 4 k-points, 808 empty bands, 150 eV screening cutoff): 9 s on 4 vCPUs (AMD EPYC).", "Our DFT code, DD-RSH-CAM single point (4 atoms, 108 k-points): 15 s on 16 vCPUs (AMD EPYC).", "Our DFT code, r²SCAN single point (4 atoms, 108 k-points): 5 s on 4 vCPUs (AMD EPYC).", "Our DFT code, HSE06 single point (4 atoms, 108 k-points): 11 s on 16 vCPUs (AMD EPYC).", "Our DFT code, r²SCAN single point with band energies (4 atoms, 256 k-points, bands at 4 k-points): 8 s on 4 vCPUs (AMD EPYC).", "Our DFT code, r²SCAN DFPT Γ-point phonons, permittivity and Born charges with their ground state (4 atoms, 196 k-points, 784-point k-mesh for the density and further k-points of its own for the field's response): 95 s on 4 vCPUs (AMD EPYC).", "pydefect, finite-size charge corrections, 44 runs: 2 to 4 s each on 4 vCPUs, summing to 98 s.", "Its runs, timed or not, include those on the perfect crystal, and the semilocal search for the defect's structures."]}}